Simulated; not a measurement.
{"formula": "Mg2PdAu6", "space_group": "C2/m", "property": "orbital make-up of the electronic states", "method": {"name": "r²SCAN, with Löwdin's projections of the states", "program": "our DFT code", "known_error": "In our tests on 61 crystals, our DFT code and VASP agreed within 0.05 eV on a centre and 1 point on a share nine times in ten, but another choice of orbitals often changes a share by 10 to 60% of itself, and typically moves a centre by 0.1 eV, or by 0.3 for an early metal's d and 0.7 for a metal's p."}, "notes": ["Our DFT code projects the states on free atoms' orbitals, made orthogonal by Löwdin's method, and our own script averages over energy, so counts and shares are approximate.", "A shell's centre is the mean energy of the middle 80% of its filled states, over all its element's atoms, and its marks are the means around their 10% and 90% points. Its count includes its share of the bonds, so a formally empty shell has one too.", "Energies are from the Fermi level, and states are counted down to −12 eV. A shell may have gaps between its marks, so its centre is a mean and needn't be a level. Weight in a distant band can pull a mark far out, and the centre too.", "Densities of states are of both spins, and are converged to about 5%, except beside narrow peaks and in dips. Those at the Fermi level are averaged over about 0.1 eV, so beside a steep edge they take in its tail.", "These states are calculated without spin–orbit coupling, which would split Au 5d."], "caution": "Some of these results are doubtful; see the notes after them.", "structure": {"cell": {"a": 12.496, "b": 3.94, "c": 6.569, "beta": 108.63}, "sites": [["Mg", "4i", 0.4434, 0, 0.6845], ["Pd", "2a", 0, 0, 0], ["Au", "4i", 0.1039, 0, 0.6629], ["Au", "4i", 0.2191, 0, 0.3353], ["Au", "4i", 0.3353, 0, 0.9992]], "relaxed_in": "r²SCAN", "starting_structure": "a calculated one from the Alexandria database"}, "values": {"filled_shells": {"Pd 4d": {"electrons_per_atom": 9.6, "centre_eV": -2.74, "lower_mark_eV": -5.1, "upper_mark_eV": -1.5}, "Au 5d": {"electrons_per_atom": 9.8, "centre_eV": -4.61, "lower_mark_eV": -6.3, "upper_mark_eV": -2.7}}, "states_at_the_fermi_level_per_eV_per_atom": 0.29, "mean_states_per_eV_per_atom_in_ranges_from_the_fermi_level": {"−1.5 to 0 eV": 0.31, "−0.3 to 0 eV": 0.26, "0 to 0.3 eV": 0.29, "0 to 1.5 eV": 0.26}, "shares_at_the_fermi_level_percent": {"Au 5d": 17, "Pd 4d": 10, "the rest": 73}, "states_at_the_fermi_level_per_eV_per_atom_of_its_element": {"Pd 4d": 0.26, "Au 5d": 0.077}}, "ground_state": {"method": "r²SCAN", "program": "our DFT code", "energy_above_hull_meV_per_atom": 29, "magnetic_order": "none"}, "notes_on_the_results": {"notes": ["Within 1.5 eV of the Fermi level the density of states, per eV and atom and averaged over about 0.1 eV, is highest (0.51) at the lower end of that range. Within 1.5 eV of the Fermi level it is lowest (0.23) at +0.55 eV.", "The rest of the states lies in shells that aren't named, such as most elements' outer s, or in no orbital, as between the atoms. At the Fermi level it is so large that the named shells are a poor description. Most metals' empty p shells aren't projected on, so their neighbours' counts and shares take in part of that weight."]}, "run_times": {"this_property": ["Our DFT code, r²SCAN single point with density of states (9 atoms, 600 k-points, 3,564-point k-mesh for the density of states): 63 s on 16 vCPUs (AMD EPYC)."]}}